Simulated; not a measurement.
{"property": "capture of carriers at a defect's level", "host": "monoclinic HfO₂", "formula": "HfO2", "space_group": "P2_1/c", "defect": "Sr on a site of Hf next to an interstitial F", "symbol": "Sr_Hf–F_i", "level": "(-2/-3)", "method": "Every value is calculated by DFT, and not measured, in our plane-wave PAW DFT code. Each is under its method's name: the screened hybrid HSE06; DD-r²SCAN, which is r²SCAN with a share of 1/ε∞ = 0.22 of unscreened exact exchange; the middle-range hybrid HISS; or plain r²SCAN, whose gap is too narrow. The cell has 144 sites, on r²SCAN's lattice, with one mean-value k-point and smooth cutoffs centred on 510 eV (HSE06 and HISS) and 570 eV (DD-r²SCAN and r²SCAN). Each charge's start came from a search of many sites, shapes and spins in r²SCAN and HSE06, on an earlier build. HSE06 relaxed those starts. To find two states that a downhill path joins, one charge's structure is then given the other charge and relaxed. Each method relaxed both states at those spins, and followed each along the line through the minima, with closed shells kept unpolarised. Lower electronic states were searched for at both minima's structures, and not at the other points. The points take a looser SCF tolerance than the default, which moved a test's energy by under 0.2 meV. Where the carrier leaves its orbital on the defect, the difference of the two curves is extended as a straight line. Levels have Kumagai and Oba's correction (Phys. Rev. B 89, 195205), and count from that method's own band edges. The ions beyond the cell are added, as a second vibration that a point charge displaces, to the relaxation energies, Huang–Rhys factors, light, barriers and cross-sections. Cross-sections follow Alkauskas, Yan and Van de Walle (Phys. Rev. B 90, 075202), on each method's anharmonic curves. All take HSE06's electron–phonon coupling with the bands within 26 meV of the edge, uncorrected for the cell's charge, and a point charge's Sommerfeld factor at HSE06's harmonic mean mass. That analysis is by our own code. There is no spin–orbit coupling, dispersion term, vibrational entropy or narrowing of the gap by vibrations.", "lab_check": {"result": "This kind missed most of the marks that were set before it was compared with measurements. Only its levels passed. The figures are HSE06's, mostly for Si, Ge and GaN, and no gate oxide or silicon nitride was checked.", "levels": "Passed in HSE06 and DD-r²SCAN, and missed in the other two. 55 of 57 were found, and missed by 0.13 eV on average (10% of the gap), and by up to 0.67. DD-r²SCAN's missed by 0.13, HISS's by 0.18 and r²SCAN's by 0.28. Differences within a host missed by 0.14 eV, which is 90% of their mean size, though those over 0.2 eV had the right sign in 93% of pairs. The only three in oxides (Ga₂O₃ and ZnO) were all about 0.4 eV too shallow (34 to 71% of their depth). HSE06's gaps of GaN and AlN are 8% too narrow, and the other hybrids' 5 to 16% too wide. Oxides' gaps may be further off.", "relaxation_energies": "Missed. 20 were too large by 0.17 eV on average (53% of the measured mean), as an offset and not a factor, and the other hybrids' were larger still. In GaN about 0.07 eV of that comes from how the measured ones are defined. Changes within a host were good to 28%, and those over 0.1 eV had the right sign in 96% of pairs. Ten phonon energies were 37% too low, largely as they leave out the ions beyond the cell.", "light": "Missed. All 16 energies were too low, by 0.45 eV on average (17%; DD-r²SCAN's missed by 12% and HISS's by 11%) and by up to 1.3 in ZnO, though changes over 0.2 eV within a host all had the right sign. Ten widths in GaN were within 11% on average, but their order was unreliable.", "cross_sections": "Missed badly. 30 of 44 got a value. The 16 that release under three times their relaxation energy were off by a median factor of 10, and by up to 10⁵. The other 14 were off by a median factor of about 6,000, and by up to 10¹⁰ or more, nearly all too low, as were all 7 at attractive centres.", "barriers": "Missed. The cross-sections' own had a value for only 11, which missed by 0.02 eV on average, or as much as their size. Of the 16 classical barriers on the curves, 8 were under 0.1 eV, and the rest were 0.12 to 2.3 eV. So a high barrier or a small cross-section here doesn't show that the real capture is slow."}, "known_error": "A random sample, of 69 levels of 25 defects, was repeated in HSE06 in a cell about twice as large, at one k-point. In gaps over 2 eV the levels moved by 0.3% of the gap on average, the relaxation energies by 1.5% of their mean and the barriers by 5% of theirs. In narrower gaps those were 1.3%, 7% and 27%, the last mostly in a few cases. Cross-sections typically moved under twofold, but at worst by over 10⁵ (in Ge). By the later, fuller set of those repeats, about one in nine distances between the minima, and one in seven Huang–Rhys factors, moved by 10% or more. Searching 26 crossings in all coordinates changed their barriers by about 20% of their mean, and lowered 5 by over 0.1 eV. In a small cell, VASP's HSE06 repeated 172 sums of the two relaxation energies to 0.3% of their mean in the wider gaps, and to 0.5% in the narrower. In one more it ended in another electronic state, and was 55% higher. A barrier that rests on an extended curve is rough. Searching 61 defects again, with three times the random moves, found a lower state at 7 of their 183 stable charges (4%).", "definitions": "Q is the mass-weighted distance along the straight line from the higher charge's minimum (x = 0) to the lower's (x = 1). A charge's relaxation energy is its energy at the other's structure above its own minimum. Its phonon energy is from the cell's curvature along Q about that minimum, and its Huang–Rhys factor counts the phonons in its relaxation. A barrier on the curves is the least classical energy at which the two states meet, with the carrier at its band's edge. Tunnelling or a crossing off the line can make a real activation energy far lower, and a repulsive centre's field adds to it. Marcus's is (released − λ)²/4λ, for the mean relaxation energy λ, where the two are within twofold. A capture is inverted if it releases more than the final charge's relaxation energy. Light's energies are vertical ones, between the level and that band's edge. They're given where they lie in the gap and both charges keep the carrier on the defect, and don't show that it glows. A width is at half height, for a Gaussian. It takes one vibration along the line for all those in the cell, and so is narrower than they would give wherever soft and stiff ones both take part. A cross-section is for direct capture by many phonons alone, into one final structure, and is the coefficient over √(3kT/m), with the density-of-states mass. It leaves out capture through excited or hydrogen-like states, other vibrations, Auger capture and light, so a real one can be far larger. The carrier is taken to be in its band, though many oxides trap holes by themselves. A host's atom between the sites, with an empty site beside it, has sometimes just swung aside by about 1 Å, with its bonds whole. A small v is a vacancy.", "notes_with_values_in_HSE06_unless_they_name_another_method": ["In this host HSE06 traps a hole with no defect, about 0.11 eV from its band's edge. So a defect binds one only by as much as its level is deeper than that.", "Some of these results are doubtful; see the notes after them."], "band_gap_eV": {"HSE06": 5.72, "DD-r²SCAN": 6.58, "HISS": 6.58, "r²SCAN": 4.59}, "level_above_valence_band_eV": {"HSE06": 2.21, "DD-r²SCAN": 2.67, "HISS": 2.74, "r²SCAN": 1.47}, "distance_between_the_minima_u½Å": {"HSE06": 3.83, "DD-r²SCAN": 3.79, "HISS": 3.79, "r²SCAN": 3.67}, "longest_move_of_an_atom_Å": {"HSE06": 0.49, "DD-r²SCAN": 0.47, "HISS": 0.46, "r²SCAN": 0.47}, "part_of_each_relaxation_energy_from_ions_beyond_the_cell_eV": 0.28, "states": [{"charge": -2, "net_spin_μB": 1, "structure_in_HSE06": "One O lies between the sites, with 3 O at 2.05 to 2.60 Å, 2 Hf at 2.12 Å, 1 F at 2.41 Å and 1 Sr at 2.48 Å. One F lies 0.96 Å from a 3-fold site of O, with 2 Hf at 2.10 to 2.23 Å, 4 O at 2.31 to 2.53 Å and 1 Sr at 2.41 Å. One Sr lies on a 7-fold site of Hf, with 7 O at 2.28 to 2.50 Å and 1 F at 2.41 Å.", "relaxation_is_a_rough_one_from_an_extended_curve_in": "r²SCAN", "relaxation_energy_eV": {"HSE06": 1.54, "DD-r²SCAN": 1.59, "HISS": 1.68, "r²SCAN": 1.29}, "phonon_energy_meV": {"HSE06": 30, "DD-r²SCAN": 30, "HISS": 31, "r²SCAN": 29}, "Huang_Rhys_factor": {"HSE06": 45.0, "DD-r²SCAN": 47.0, "HISS": 49.0, "r²SCAN": 39.0}}, {"charge": -3, "net_spin_μB": 0, "structure_in_HSE06": "One O lies between the sites, with 3 Hf at 2.02 to 2.63 Å, 3 O at 2.41 to 2.45 Å, 1 F at 2.42 Å and 1 Sr at 2.48 Å. One F lies between the sites, with 2 Hf at 2.10 to 2.27 Å, 4 O at 2.28 to 2.56 Å and 1 Sr at 2.43 Å. One Sr lies on a 7-fold site of Hf, with 7 O at 2.28 to 2.58 Å and 1 F at 2.43 Å. A 3-fold site of O is empty, 1.46 Å from the O, 1.09 Å from the F and 1.81 Å from the Sr.", "relaxation_energy_eV": {"HSE06": 1.86, "DD-r²SCAN": 1.88, "HISS": 1.94, "r²SCAN": 1.7}, "phonon_energy_meV": {"HSE06": 29, "DD-r²SCAN": 30, "HISS": 30, "r²SCAN": 29}, "Huang_Rhys_factor": {"HSE06": 57.0, "DD-r²SCAN": 57.0, "HISS": 58.0, "r²SCAN": 52.0}}], "electron_capture": {"reaction": "Sr_Hf–F_i(-2) + e⁻ → Sr_Hf–F_i(-3)", "centre": "repulsive", "energy_released_eV": {"HSE06": 3.51, "DD-r²SCAN": 3.91, "HISS": 3.84, "r²SCAN": 3.12}, "Marcus's_barrier_eV": {"HSE06": 0.48, "DD-r²SCAN": 0.68, "HISS": 0.57, "r²SCAN": 0.44}, "emitted_light_eV": {"HSE06": 1.65, "DD-r²SCAN": 2.03, "HISS": 1.9, "r²SCAN": 1.42}, "its_width_at_0_K_eV": {"HSE06": 0.65, "DD-r²SCAN": 0.65, "HISS": 0.66, "r²SCAN": 0.62}, "absorbed_light_that_frees_the_carrier_eV": {"HSE06": 5.05, "DD-r²SCAN": 5.5, "HISS": 5.52}, "doubts_on_the_cross_section": "The coupling along the line is very weak, as it is where symmetry forbids it, so other vibrations, or a band just past the edge, may carry the capture.", "direct_multiphonon_cross_section_at_300_K_cm²": {"HSE06": 4.3e-24, "DD-r²SCAN": "under 1e-24", "HISS": "under 1e-24", "r²SCAN": 2.7e-23}, "in_HSE06": {"coupling_eV_per_u½Å": 0.003, "coupling_taken_at": "Sr_Hf–F_i(-3)", "Sommerfeld_factor_at_300_K": 0.00016, "coefficient_at_300_K_cm³_per_s": 4e-17, "cross_section_cm²": {"150 K": "under 1e-24", "450 K": 1.2e-22}, "its_activation_energy_near_300_K_eV": 0.22}}, "hole_capture": {"reaction": "Sr_Hf–F_i(-3) + h⁺ → Sr_Hf–F_i(-2)", "centre": "attractive", "energy_released_eV": {"HSE06": 2.21, "DD-r²SCAN": 2.67, "HISS": 2.74, "r²SCAN": 1.47}, "barrier_rests_on_an_extended_curve_in": "HSE06, DD-r²SCAN, HISS and r²SCAN", "barrier_on_the_curves_eV": {"r²SCAN": 0.01}, "Marcus's_barrier_eV": {"HSE06": 0.04, "DD-r²SCAN": 0.13, "HISS": 0.12, "r²SCAN": 0.0}, "emitted_light_eV": {"HSE06": 0.67, "DD-r²SCAN": 1.08, "HISS": 1.06}, "its_width_at_0_K_eV": {"HSE06": 0.5, "DD-r²SCAN": 0.53, "HISS": 0.55}, "absorbed_light_that_frees_the_carrier_eV": {"HSE06": 4.07, "DD-r²SCAN": 4.55, "HISS": 4.67, "r²SCAN": 3.17}, "doubts_on_the_cross_section": "A value over 1.4e-14 cm² passes what s-wave scattering allows at 300 K, so it only shows that the capture is very fast.", "direct_multiphonon_cross_section_at_300_K_cm²": {"HSE06": 2.3e-14, "DD-r²SCAN": 6.4e-16, "HISS": 1.2e-15, "r²SCAN": 2.8e-13}, "its_range_among_the_hybrids_in_decades": 1.6, "in_HSE06": {"coupling_eV_per_u½Å": 0.012, "coupling_taken_at": "Sr_Hf–F_i(-2)", "Sommerfeld_factor_at_300_K": 45.0, "coefficient_at_300_K_cm³_per_s": 1.5e-07, "cross_section_cm²": {"150 K": 2.2e-14, "450 K": 2.7e-14}, "its_activation_energy_near_300_K_eV": 0.01}}, "agreement_between_methods": {"the_level_lies": {"in the gap's lower half": "HSE06, DD-r²SCAN, HISS and r²SCAN"}, "the_lower_barrier_on_the_curves_is": {"the hole's": "HSE06, DD-r²SCAN, HISS and r²SCAN"}, "the_electron's_capture_is": {"inverted": "HSE06, DD-r²SCAN, HISS and r²SCAN"}, "the_hole's_capture_is": {"inverted": "HSE06, DD-r²SCAN, HISS and r²SCAN"}, "range_of_λ_among_the_hybrids_as_percent_of_its_mean": 6}, "atoms_in_HSE06": {"orbital_that_takes_the_carrier": "By Löwdin's projections at x = 0.4 and one k-point, which can make like atoms differ, it has 55% on O1 (mostly p) and 30% on O2 (mostly p), and 1% on the half of the atoms that is furthest from the defect.", "bonds_and_near_distances_that_change_most_Å_from_-2_to_-3": ["O1–Hf5 3.171 → 2.626", "O1–O2 2.06 → 2.45", "O13–Hf2 2.268 → 2.382", "Hf4–F1 2.908 → 2.794", "Hf1–O1 2.116 → 2.017", "O10–Sr1 2.498 → 2.580", "O12–Hf6 2.276 → 2.204"], "columns": "atom | place at x = 0, in Å from the defect's middle | move to x = 1, in Å | moments at x = 0 and 1, in μB | Bader charges likewise", "nearest_atoms": ["O1 | 0.93 -0.16 -1.05 | 0.32 -0.14 0.35 | 0.58 0.00 | -0.97 -1.35", "F1 | 0.26 0.94 0.98 | -0.03 0.11 0.05 | 0.00 0.00 | -0.81 -0.82", "Sr1 | -1.19 -0.77 0.07 | 0.11 0.02 -0.05 | 0.01 0.00 | 1.60 1.60", "O2 | 0.99 1.33 -2.46 | -0.01 0.02 -0.02 | 0.35 0.00 | -1.15 -1.36", "Hf1 | 1.63 1.73 -0.40 | -0.03 -0.06 -0.03 | 0.00 0.00 | 2.78 2.75", "Hf2 | 1.99 -0.48 -2.86 | -0.05 0.04 0.12 | 0.00 0.00 | 2.76 2.75", "Hf3 | 1.18 -0.46 2.44 | 0.01 0.01 -0.01 | 0.00 0.00 | 2.76 2.76", "O3 | -0.15 -2.69 -0.61 | -0.05 -0.08 0.03 | 0.01 0.00 | -1.33 -1.33", "O4 | -0.09 0.94 3.26 | -0.01 -0.03 0.03 | 0.00 0.00 | -1.34 -1.34", "O5 | -2.06 0.76 -1.45 | 0.02 0.00 -0.01 | 0.00 0.00 | -1.40 -1.41", "O6 | -0.45 -1.56 2.19 | 0.01 0.01 -0.02 | 0.00 0.00 | -1.35 -1.35", "O7 | -2.54 0.79 1.41 | 0.02 -0.01 -0.02 | 0.00 0.00 | -1.39 -1.39", "O8 | 2.69 0.61 1.30 | 0.03 0.00 0.06 | 0.00 0.00 | -1.41 -1.41", "O9 | -2.51 -2.01 -1.62 | 0.00 0.01 0.00 | 0.00 0.00 | -1.41 -1.41", "O10 | -2.97 -2.08 1.23 | 0.02 0.01 -0.02 | 0.00 0.00 | -1.41 -1.41", "O11 | 0.29 -1.57 -3.23 | -0.06 0.07 0.10 | 0.00 0.00 | -1.36 -1.37", "Hf4 | -1.71 2.12 2.77 | 0.01 -0.01 -0.01 | 0.00 0.00 | 2.77 2.77", "O12 | 2.20 -1.99 1.11 | 0.02 -0.06 0.05 | 0.01 0.00 | -1.42 -1.41", "Hf5 | 3.79 -0.89 0.12 | -0.10 0.02 -0.01 | 0.00 0.00 | 2.77 2.77", "O13 | 3.11 -2.02 -4.10 | 0.00 0.00 0.01 | 0.00 0.00 | -1.41 -1.41", "Hf6 | 3.39 -3.05 2.74 | 0.00 0.00 -0.01 | 0.00 0.00 | 2.76 2.76"]}, "curves_in_HSE06": {"columns": "x | Q in u½Å | the cell's energy in eV above its own minimum, of Sr_Hf–F_i(-2) | of Sr_Hf–F_i(-3). Brackets mark a point that the curve leaves out, as one charge's electrons are changing their state there or before it, and a dash one that wasn't obtained.", "points": ["-1.21 | -4.65 | 2.583 | (7.379)", "-0.90 | -3.44 | 1.402 | (5.861)", "-0.60 | -2.30 | 0.612 | 4.213", "-0.31 | -1.18 | 0.156 | 2.772", "0.00 | 0.00 | 0.000 | 1.579", "0.20 | 0.77 | 0.061 | 0.993", "0.40 | 1.53 | 0.232 | 0.549", "0.60 | 2.30 | 0.500 | 0.241", "0.80 | 3.07 | 0.846 | 0.060", "1.00 | 3.83 | 1.252 | 0.000", "1.31 | 5.01 | (1.842) | 0.142", "1.63 | 6.23 | – | 0.621", "1.92 | 7.37 | – | 1.443", "2.20 | 8.42 | – | 2.660"]}, "host_crystal": {"primitive_cell_Å": ["5.1136 0.0000 -0.0068", "0.0000 5.1816 0.0000", "-0.8647 0.0000 5.2237"], "supercell_matrix": [[-1, 2, -1], [1, 2, 1], [2, -1, -1]], "nearest_image_Å": 12.4, "means_over_directions_in_r²SCAN": {"optical_permittivity": 4.55, "static_permittivity": 17.6, "mean_longitudinal_optical_phonon_meV": 83}, "masses_of_one_band_and_valley_in_HSE06": {"electron": {"density_of_states": 1.6, "harmonic_mean": 1.3}, "hole": {"density_of_states": 3.1, "harmonic_mean": 2.7}}}, "notes_on_the_results": {"notes_with_values_in_HSE06_unless_they_name_another_method": ["Sr_Hf–F_i(-2) is never the lowest charge (a negative U), by at least 0.35 eV: -1 and -3 are equal at 2.26 eV from the valence band's edge.", "This Sr_Hf–F_i(-3) lies 0.30 eV above the lowest that was found at that charge, and so is metastable. The level between the two charges' lowest states is at 1.91 eV from the valence band's edge."]}, "run_times": ["HSE06 relaxation and search for lower electronic states in our DFT code, 4 runs (145 atoms): 31 to 43 s each on one H100.", "HSE06 in our DFT code: both charges' relaxations, the points of both curves, and the searches for lower electronic states (145 atoms): 266 s on one H100.", "HSE06 relaxation of the perfect supercell, and band edges in the primitive cell, in our DFT code (144 atoms): 19 s on one H200.", "HSE06 electron–phonon couplings with the band edges in our DFT code (145 atoms): 177 s on one H100.", "DD-r²SCAN in our DFT code: both charges' relaxations, the points of both curves, and the searches for lower electronic states (145 atoms): 324 s on one H100.", "DD-r²SCAN relaxation of the perfect supercell, and band edges in the primitive cell, in our DFT code (144 atoms): 26 s on one H200.", "HISS in our DFT code: both charges' relaxations, the points of both curves, and the searches for lower electronic states (145 atoms): 302 s on one H100.", "HISS relaxation of the perfect supercell, and band edges in the primitive cell, in our DFT code (144 atoms): 49 s on one H200.", "r²SCAN in our DFT code: both charges' relaxations, the points of both curves, and the searches for lower electronic states (145 atoms): 1,266 s on 32 vCPUs (AMD EPYC 9755).", "r²SCAN relaxation of the perfect supercell, and band edges in the primitive cell, in our DFT code (144 atoms): 21 s on 32 vCPUs (AMD EPYC)."]}